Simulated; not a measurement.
{"formula": "C19H10AuClF4NPS", "space_group": "P-1", "property": "relaxed structure and formation energy", "method": {"name": "r²SCAN+rVV10", "program": "dft", "known_error": "On molecular and organic crystals with hydrogen in our tests, none with a Hubbard U, it put 14 formation energies 0.1 eV per atom below their measured enthalpies, and made volumes 5% too small, on average. Its competing phases and elements may have used any of our builds. Put on one zero, their energies agreed within 0.13 meV per atom in nine of ten, but about one magnetic run in fifty ended in another state."}, "notes": ["The values with spin–orbit coupling rest on a further run, with no atom moved. All the others leave it out.", "The hull is built from a list of measured and predicted phases of these elements, in the same method. Most of those were relaxed by a learned potential and then loosely by DFT, which in a few left the potential's cell as it was.", "In our tests the cohesive energies of 22 transition metals missed by 0.4 eV per atom on average, and a compound carries its elements' errors in proportion.", "The formation energy leaves out zero-point energy, which matters with so much hydrogen.", "The cohesive energy is relative to free atoms, and not to free molecules.", "An organic compound can lie far above the hull and still keep, since its bonds change only over high barriers.", "The groups are judged by their atoms' distances, and leave out bonds to metals.", "A label such as H1 counts that element's sites, in the structure's order.", "Our list of phases has no other structure of this formula, so none was compared.", "In a crystal of molecules, the gap in r²SCAN+rVV10 was typically 35 to 45% narrower than by G₀W₀ in our tests."], "structure": {"cell": {"a": 8.214, "b": 10.037, "c": 11.368, "alpha": 97.76, "beta": 97.12, "gamma": 96.18}, "sites": [["N", "2i", 0.2517, 0.0395, 0.2464], ["H", "2i", 0.0436, 0.9329, 0.7972], ["H", "2i", 0.0915, 0.8429, 0.0547], ["H", "2i", 0.158, 0.5563, 0.3006], ["H", "2i", 0.1755, 0.6818, 0.8953], ["H", "2i", 0.2369, 0.396, 0.14], ["H", "2i", 0.2536, 0.4606, 0.9391], ["H", "2i", 0.2647, 0.3194, 0.731], ["H", "2i", 0.3154, 0.8879, 0.8893], ["H", "2i", 0.4383, 0.9418, 0.0946], ["H", "2i", 0.4644, 0.725, 0.1724], ["Au", "2i", 0.0389, 0.7463, 0.4793], ["C", "2i", 0.1235, 0.7108, 0.1888], ["C", "2i", 0.127, 0.7462, 0.074], ["C", "2i", 0.1361, 0.1303, 0.7602], ["C", "2i", 0.1501, 0.0084, 0.8042], ["C", "2i", 0.1647, 0.585, 0.2127], ["C", "2i", 0.1756, 0.6565, 0.985], ["C", "2i", 0.2032, 0.9761, 0.3306], ["C", "2i", 0.2108, 0.4953, 0.1223], ["C", "2i", 0.2181, 0.5313, 0.0092], ["C", "2i", 0.2756, 0.2259, 0.7678], ["C", "2i", 0.304, 0.9831, 0.8559], ["C", "2i", 0.3615, 0.1513, 0.2942], ["C", "2i", 0.3971, 0.1732, 0.4209], ["C", "2i", 0.428, 0.2004, 0.821], ["C", "2i", 0.4387, 0.2417, 0.229], ["C", "2i", 0.4196, 0.6273, 0.5861], ["C", "2i", 0.4422, 0.0787, 0.865], ["C", "2i", 0.4541, 0.648, 0.7113], ["C", "2i", 0.4933, 0.7165, 0.5201], ["P", "2i", 0.0567, 0.8228, 0.3063], ["S", "2i", 0.2869, 0.0468, 0.4778], ["Cl", "2i", 0.0145, 0.6735, 0.6597], ["F", "2i", 0.3172, 0.5191, 0.5312], ["F", "2i", 0.4097, 0.2227, 0.1095], ["F", "2i", 0.383, 0.5591, 0.772], ["F", "2i", 0.46, 0.693, 0.4006]], "relaxed_in": "r²SCAN+rVV10", "before_relaxation": {"source": "a measured one from the Crystallography Open Database", "space_group": "P-1", "cell": {"a": 8.334, "b": 10.258, "c": 11.451, "alpha": 97.22, "beta": 96.79, "gamma": 97.01}, "sites": [["N", "2i", 0.2443, 0.0373, 0.2454], ["H", "2i", 0.067, 0.949, 0.793], ["H", "2i", 0.088, 0.833, 0.063], ["H", "2i", 0.164, 0.575, 0.285], ["H", "2i", 0.179, 0.688, 0.915], ["H", "2i", 0.225, 0.428, 0.141], ["H", "2i", 0.251, 0.486, 0.954], ["H", "2i", 0.257, 0.314, 0.741], ["H", "2i", 0.316, 0.891, 0.878], ["H", "2i", 0.456, 0.936, 0.107], ["H", "2i", 0.467, 0.738, 0.179], ["Au", "2i", 0.0342, 0.7469, 0.4793], ["C", "2i", 0.1191, 0.7142, 0.1907], ["C", "2i", 0.1228, 0.7489, 0.0771], ["C", "2i", 0.1364, 0.1313, 0.7586], ["C", "2i", 0.153, 0.0104, 0.798], ["C", "2i", 0.1613, 0.592, 0.215], ["C", "2i", 0.172, 0.6626, 0.9898], ["C", "2i", 0.1992, 0.9731, 0.3298], ["C", "2i", 0.2073, 0.5061, 0.1258], ["C", "2i", 0.2145, 0.5408, 0.014], ["C", "2i", 0.2739, 0.2281, 0.7707], ["C", "2i", 0.3039, 0.9861, 0.8487], ["C", "2i", 0.3546, 0.148, 0.2936], ["C", "2i", 0.3921, 0.1671, 0.4176], ["C", "2i", 0.4237, 0.2017, 0.8228], ["C", "2i", 0.4279, 0.2402, 0.2291], ["C", "2i", 0.4295, 0.6357, 0.5891], ["C", "2i", 0.4384, 0.082, 0.8612], ["C", "2i", 0.4657, 0.653, 0.7117], ["C", "2i", 0.4985, 0.7247, 0.5235], ["P", "2i", 0.0528, 0.8227, 0.307], ["S", "2i", 0.2848, 0.0407, 0.4753], ["Cl", "2i", 0.0105, 0.676, 0.6578], ["F", "2i", 0.3275, 0.528, 0.534], ["F", "2i", 0.3959, 0.2237, 0.1105], ["F", "2i", 0.3961, 0.5634, 0.7726], ["F", "2i", 0.4628, 0.7059, 0.405]]}}, "values": {"formation_energy_eV_per_atom": -0.188, "energy_above_hull_meV_per_atom": 341, "cohesive_energy_eV_per_atom": 5.19, "band_gap_eV": 3.18, "gap_is_direct": true, "least_direct_gap_eV": 3.18, "density_g_per_cm3": 2.27, "volume_Å3_per_atom": 12.03, "magnetic_order": "none", "formation_energy_with_spin_orbit_eV_per_atom": -0.187, "band_gap_with_spin_orbit_eV": 3.16, "least_direct_gap_with_spin_orbit_eV": 3.16, "covalent_groups_of_non_metals_per_formula_unit": {"C19H10F4NPS": 1}, "dimensions_of_bonding": 0, "is_polar": false, "nearest_neighbours_Å": {"H–C": 1.08, "N–C": 1.3, "C–F": 1.33, "C–C": 1.38, "C–S": 1.72, "C–P": 1.81, "Au–P": 2.22, "Au–Cl": 2.29}, "neighbours": {"N": "2 C at 1.30 and 1.37 Å (110° apart)", "H1, H2, H3, H4, H5, H6, H7, H8, H9 and H10": "1 C at 1.08 to 1.09 Å", "Au": "1 P at 2.22 Å and 1 Cl at 2.29 Å (P–Au–Cl 178°)", "C1 and C3": "2 C at 1.39 to 1.40 Å (120° apart) and 1 P at 1.81 Å", "C2, C4, C5, C6, C8, C9, C10, C11, C14 and C17": "1 H at 1.08 to 1.09 Å and 2 C at 1.39 to 1.40 Å (C–C–C 119 to 121°)", "C7": "1 N at 1.30 Å, 1 S at 1.75 Å and 1 P at 1.82 Å", "C12": "1 N at 1.37 Å and 2 C at 1.40 and 1.42 Å", "C13": "2 C at 1.39 and 1.42 Å (121° apart) and 1 S at 1.72 Å", "C15, C16, C18 and C19": "1 F at 1.33 to 1.34 Å and 2 C at 1.38 to 1.40 Å", "P": "3 C (2 at 1.81 and 1 at 1.82 Å) and 1 Au at 2.22 Å", "S": "2 C at 1.72 and 1.75 Å (88° apart)", "Cl": "1 Au at 2.29 Å", "F1, F2, F3 and F4": "1 C at 1.33 to 1.34 Å"}, "lowest_mixture_of_other_formulas": [{"formula": "C", "share_of_atoms": 0.454}, {"formula": "NH4Cl", "space_group": "P-43m", "share_of_atoms": 0.126, "formation_energy_eV_per_atom": -0.706, "structure_is_from": "the Materials Project"}, {"formula": "CH4", "space_group": "I-43m", "share_of_atoms": 0.125, "formation_energy_eV_per_atom": -0.258, "structure_is_from": "the Materials Project"}, {"formula": "PF5", "space_group": "P6_3/mmc", "share_of_atoms": 0.095, "formation_energy_eV_per_atom": -2.827, "structure_is_from": "the Materials Project"}, {"formula": "C4H12PCl", "space_group": "P6_3mc", "share_of_atoms": 0.095, "formation_energy_eV_per_atom": -0.318, "structure_is_by_analogy": true}, {"formula": "AuS", "space_group": "C2/m", "share_of_atoms": 0.053, "formation_energy_eV_per_atom": -0.089, "structure_is_from": "our own calculations"}, {"formula": "PNH3F5", "space_group": "P2_1/c", "share_of_atoms": 0.053, "formation_energy_eV_per_atom": -1.989, "structure_is_from": "the Materials Project"}], "energy_above_that_mixture_meV_per_atom": 341}, "measured": ["Measured at 173 K: a = 8.334 Å, b = 10.258 Å, c = 11.451 Å, α = 97.22°, β = 96.79° and γ = 97.01° (Dalton transactions, 2006; COD 7007120). The relaxed volume is 4.3% smaller. In the measured cell, the relaxed fractional coordinates put every atom but H within 0.14 Å of its measured place, and every H within 0.36 Å. A measured place of H is often rough, above all where it was found with X-rays, which hardly see H and put it too near the atom that it is bonded to."], "notes_on_the_results": {"notes": ["DFT reaches this structure both by itself and after a learned potential has taken the relaxation's first steps. No distortion of lower symmetry was looked for, except any that an order of spins or orbitals brings, so the crystal may be unstable against one.", "The strongest bonds, judged by their lengths, form separate AuC₁₉PNH₁₀SClF₄ groups, and the shortest contact between those is H–H at 2.27 Å. Between atoms other than H it is C–F at 3.00 Å.", "The formation energy is relative to N₂ molecules, H₂ molecules, fcc Au, graphite, black P (measured enthalpies usually start from red P or else from white P, which lies higher), orthorhombic S₈, Cl₂ molecules and F₂ molecules.", "No moments survive from a start with parallel spins.", "The band gap is direct, at the zone-boundary point k = (0, 0.5, −0.5). The conduction bands are as low at Γ, to within 0.01 eV. Here k is in the reciprocal axes of the conventional cell."]}, "run_times": {"relaxation_and_ground_state": ["The learned potential PET-MAD, first guess at the structure, which DFT may not use (76 atoms): 48 s on 4 vCPUs (AMD EPYC).", "r²SCAN+rVV10 single point, 3 runs (76 atoms): from 11 s (8 k-points) to 43 s (12 k-points, spin-polarised) on 16 vCPUs (Intel Xeon), summing to 84 s.", "r²SCAN+rVV10 relaxation, 5 runs (76 atoms): from 11 s (12 k-points, 2 steps) to 93 s (12 k-points, 13 steps) on 16 vCPUs, summing to 3.8 min.", "r²SCAN+rVV10 single point with band energies, 2 runs (76 atoms, 12 k-points): 21 s (bands at 15 k-points) and 56 s (bands at 77 k-points) on 16 vCPUs (Intel Xeon).", "r²SCAN+rVV10+SOC single point with band energies (76 atoms, 8 k-points, bands at 14 k-points): 66 s on 16 vCPUs (Intel Xeon).", "Together these used 2.1 vCPU-hours."]}}